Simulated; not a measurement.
{"formula": "SrLa8Co4", "space_group": "I4/m", "property": "orbital make-up of the electronic states", "method": {"name": "r²SCAN, with Löwdin's projections of the states", "program": "our DFT code", "known_error": "In our tests on 61 crystals, our DFT code and VASP agreed within 0.05 eV on a centre and 1 point on a share nine times in ten, but another choice of orbitals often changes a share by 10 to 60% of itself, and typically moves a centre by 0.1 eV, or by 0.3 for an early metal's d and 0.7 for a metal's p."}, "notes": ["Our DFT code projects the states on free atoms' orbitals, made orthogonal by Löwdin's method, and our own script averages over energy, so counts and shares are approximate.", "A shell's centre is the mean energy of the middle 80% of its filled states, over all its element's atoms, and its marks are the means around their 10% and 90% points. Its count includes its share of the bonds, so a formally empty shell has one too.", "Energies are from the Fermi level, and states are counted down to −12 eV, or −17 for La 5d. A shell may have gaps between its marks, so its centre is a mean and needn't be a level. Weight in a distant band can pull a mark far out, and the centre too.", "Densities of states are of both spins, and are converged to about 5%, except beside narrow peaks and in dips. Those at the Fermi level are averaged over about 0.1 eV, so beside a steep edge they take in its tail.", "The rest of the states lies in shells that aren't named, such as most elements' outer s, or in no orbital, as between the atoms. Most metals' empty p shells aren't projected on, so their neighbours' counts and shares take in part of that weight.", "The empty d shell of Sr is projected on for the shares, and not for the counts.", "The d shells of Sr and La are wide enough to take in part of the neighbours' states, so their weight in the filled states and at the Fermi level can be too high.", "The f shell of La is empty in the free atom, so its count is mixed in from other states, and its weight in the filled states and at the Fermi level depends much on the projection.", "The remaining notes are on the crystal's structure and ground state.", "r²SCAN puts the magnetic metals Cr, Fe and Co too low in energy beside many of their compounds, so one that has been made can seem unstable, most of all where that element is among its competing phases."], "structure": {"cell": {"a": 13.932, "c": 4.272}, "sites": [["Sr", "2a", 0, 0, 0], ["La", "8h", 0.0423, 0.3361, 0], ["La", "8h", 0.3003, 0.349, 0], ["Co", "8h", 0.1476, 0.6702, 0]], "relaxed_in": "r²SCAN", "starting_structure": "a calculated one from the Alexandria database"}, "values": {"filled_shells": {"La 5d": {"electrons_per_atom": 2.3, "centre_eV": -1.59, "lower_mark_eV": -2.6, "upper_mark_eV": -0.3}, "La 4f": {"electrons_per_atom": 0.2, "centre_eV": -1.41, "lower_mark_eV": -2.2, "upper_mark_eV": -0.3}, "Co 3d": {"electrons_per_atom": 8.0, "centre_eV": -1.67, "lower_mark_eV": -2.2, "upper_mark_eV": -1.2}}, "states_at_the_fermi_level_per_eV_per_atom": 0.87, "mean_states_per_eV_per_atom_in_ranges_from_the_fermi_level": {"−1.5 to 0 eV": 1.2, "−0.3 to 0 eV": 0.85, "0 to 0.3 eV": 0.95, "0 to 1.5 eV": 1.51}, "shares_at_the_fermi_level_percent": {"La 5d": 59, "Co 3d": 9, "Sr 4d": 9, "La 4f": 5, "the rest": 18}, "states_at_the_fermi_level_per_eV_per_atom_of_its_element": {"Sr 4d": 0.97, "La 5d": 0.84, "La 4f": 0.078, "Co 3d": 0.26}}, "ground_state": {"method": "r²SCAN", "program": "our DFT code", "energy_above_hull_meV_per_atom": 86, "magnetic_order": "none"}, "notes_on_the_results": {"notes": ["Within 1.5 eV of the Fermi level the density of states, per eV and atom and averaged over about 0.1 eV, is highest (3.98) at the lower end of that range. Within 1.5 eV of the Fermi level it is lowest (0.54) at −0.60 eV."]}, "run_times": {"this_property": ["Our DFT code, r²SCAN single point with density of states, 2 runs (13 atoms, 9×9×9 k-mesh, 16×16×16 k-mesh for the density of states): 6.0 to 6.2 min each on 16 vCPUs (AMD EPYC).", "Of these, the runs added for the analysis of the shells (methods run: r²SCAN) used 99 vCPU-minutes.", "Of these, the runs added for the analysis of the Fermi level (methods run: r²SCAN) used 96 vCPU-minutes.", "A calculation may also rest on runs that weren't added for it."]}}